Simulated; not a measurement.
{"material": "amorphous SiO₂/largely crystalline HfO₂ with an oxide layer of 50% Ba and 50% W", "family": "dipole layers between amorphous silica and largely crystalline hafnia", "design": {"dopant": "Ba", "codopant": "W", "share": 50}, "added_cations_1e14_per_cm2": {"Ba": 3.63, "W": 3.63}, "method": "Learned potentials made this structure. NEP89 quenched the two films, and PET-MAD relaxed them, and then, with every mass set to 25 u, melted the middle of the stack at 5000 K, held it at 3200 K for 4.5 ps, cooled it to 1400 K in 9 ps and then to 100 K, and relaxed it. r²SCAN at 500 eV (PAW, Γ point, dipole correction) then relaxed it for up to 12 steps, towards 0.12 eV/Å. Atoms tagged 0 stayed where the potentials put them, and those tagged 2 moved as one body. The undoped stacks' and crystalline oxides' values were calculated beforehand in the DFT code, with the same PAW files. A threshold shift is the vacuum step of a blank, which is the same stack with a layer of HfO₂, less this stack's.", "check_against_measurements": "This method missed its check: for six elements, differences between mean shifts were 0.32 V off, where 0.25 was allowed and predicting no change gives 0.44. That supports a large change's direction, and not its size. The other quantities are unchecked. No measured shift was compared for Ba. No measured shift was compared for W.", "limits": "There is no silicon channel, gate metal or fixed charge, and the layer was put at the interface by hand. The potentials have no explicit long-range electrostatics. PET-MAD's energies favour large dipoles more than r²SCAN's do, so it probably exaggerates differences between layers. The slab's free faces can set its gap. The melt's height is fixed by an assumed volume for each oxide, which the added thickness mostly repeats.", "note": "This is one small glass. Its step scatters from glass to glass by 0.6 to 1.2 V, depending on the layer, so only the mean of many is a prediction. A state's shares are as the DFT code divides it among the atoms, and another division would give other shares.", "zero_of_the_shifts": "The blank only adds HfO₂ to HfO₂, which should shift nothing, yet its vacuum step lies 0.26 ± 0.05 V from that of the stack with no layer, for an unknown cause. So the zero of these shifts is unsure by about that much, and those from the blank were mostly more negative than the measured ones.", "threshold_shift_of_all_cells_V": {"mean": -0.804, "standard_error": 0.086, "cells": 128, "mean_from_the_stack_with_no_layer": -0.54}, "r2SCAN": {"vacuum_step_hafnia_less_silica_eV": -0.343, "slab_gap_eV": 2.854, "highest_filled_state_shares": {"O": 0.95, "Si": 0.0, "Hf": 0.04, "Ba": 0.0, "W": 0.0}, "lowest_empty_state_shares": {"O": 0.37, "Si": 0.0, "Hf": 0.05, "Ba": 0.01, "W": 0.57}, "threshold_shift_V": -1.515, "largest_force_left_eV_per_angstrom": 0.084, "dopants": {"Ba": {"effective_coordination_number": 7.4, "oxygen_bond_angstrom": 2.828, "share_of_its_oxygens_on_Si": 0.44, "share_of_its_oxygens_on_Hf": 0.52}, "W": {"effective_coordination_number": 4.25, "oxygen_bond_angstrom": 1.817, "share_of_its_oxygens_on_Si": 0.11, "share_of_its_oxygens_on_Hf": 0.63}}, "Si_O_Si_bridges": 43, "oxygens_on_one_Si": 10, "O_O_bonds": 0}, "structure_from_the_learned_potentials": {"cell_angstrom": [10.5, 10.5, 30.0], "elements": "O O Si O Si O O O O O Si Si O O O O O O O Si O O Si O O O O O Si O O O O Si O Si O Si O O Si O O O Si O O O Si O Si Si Si Si Si O O O O O O O O O Si Si Si Si O Si O Si Hf O O O Hf Hf O O O O O O Hf Hf O O O O O O O O O O O O O O O Hf Hf O O Hf Hf O O Hf Hf O O O Hf O O Hf Hf Hf O Hf O O O O O Hf O O Hf Hf O Hf O O O O Hf Hf O O Hf Hf O O Ba W O O O O O Ba O Ba O Ba O W O O W O O W O O", "tags": "000100110111100000111011001101010000010101100100101111111100111110000000112212212121222121111221222222112111122221221122112121122211211112121112111111111111111111111111", "positions_angstrom": [[3.497, 2.172, 6.24], [4.709, 10.22, 8.567], [0.591, 2.062, 8.602], [7.392, 2.521, 9.364], [2.102, 1.363, 6.25], [1.678, 7.81, 5.143], [0.829, 2.122, 10.207], [4.04, 0.364, 13.991], [9.574, 1.588, 8.259], [8.711, 0.216, 10.363], [6.036, 3.377, 9.164], [9.254, 3.981, 12.825], [5.373, 3.712, 10.575], [1.025, 2.388, 5.585], [9.637, 4.157, 6.333], [4.038, 8.484, 5.795], [7.383, 0.137, 8.21], [5.687, 0.768, 6.4], [4.537, 4.879, 12.795], [4.146, 4.454, 11.326], [9.555, 6.536, 10.527], [10.448, 8.305, 8.876], [4.853, 9.887, 10.229], [0.293, 3.589, 12.38], [1.365, 6.654, 7.523], [8.922, 6.267, 7.954], [7.924, 8.259, 9.444], [2.258, 7.724, 9.81], [2.509, 8.99, 5.901], [8.334, 8.411, 11.978], [2.26, 10.498, 5.375], [3.934, 0.276, 11.218], [4.19, 7.248, 8.171], [8.236, 1.189, 9.078], [9.948, 6.637, 5.608], [6.011, 10.142, 7.542], [7.526, 5.428, 5.914], [3.788, 7.205, 9.726], [5.747, 3.474, 6.315], [8.773, 3.34, 14.298], [4.978, 2.168, 6.855], [8.898, 5.569, 12.757], [1.927, 1.421, 12.514], [4.911, 2.234, 8.498], [9.001, 5.64, 6.462], [8.155, 3.034, 12.045], [5.216, 6.1, 6.275], [1.629, 1.094, 7.799], [1.459, 2.7, 11.601], [0.963, 3.523, 7.962], [7.588, 2.389, 13.483], [9.207, 7.3, 9.143], [6.358, 0.037, 18.03], [3.062, 0.18, 12.648], [7.858, 9.337, 10.655], [3.866, 5.791, 10.435], [7.764, 0.819, 13.647], [2.74, 3.626, 11.282], [6.573, 4.87, 8.368], [2.074, 9.091, 7.453], [5.942, 1.547, 18.634], [6.373, 9.975, 10.856], [0.108, 7.521, 12.926], [2.29, 9.312, 12.815], [9.395, 6.991, 12.083], [6.244, 4.941, 6.761], [4.938, 7.596, 6.803], [1.471, 7.997, 8.448], [6.199, 8.6, 7.075], [1.042, 6.544, 5.924], [1.518, 5.007, 5.64], [0.704, 3.779, 6.36], [9.818, 7.067, 20.152], [4.684, 0.45, 21.292], [6.291, 6.754, 23.042], [9.791, 4.23, 22.852], [6.164, 4.952, 20.474], [8.041, 5.638, 23.334], [8.037, 9.517, 24.788], [7.718, 0.385, 21.082], [6.291, 4.229, 22.85], [1.016, 3.446, 20.896], [2.79, 6.753, 23.044], [9.959, 5.673, 16.338], [4.54, 5.639, 23.334], [1.039, 0.391, 23.32], [8.044, 7.078, 24.854], [7.446, 3.27, 20.709], [9.79, 1.51, 23.034], [2.786, 4.396, 18.709], [2.981, 1.717, 16.888], [5.615, 10.399, 16.583], [4.338, 5.629, 21.22], [4.538, 9.518, 24.792], [4.541, 7.078, 24.857], [0.68, 3.145, 17.093], [6.288, 9.481, 22.839], [4.539, 4.264, 24.803], [9.791, 6.756, 23.032], [4.538, 1.822, 24.849], [9.791, 9.484, 22.837], [6.291, 8.228, 24.425], [4.246, 3.016, 18.307], [6.242, 6.917, 20.161], [2.79, 9.479, 22.838], [6.466, 8.687, 20.782], [9.554, 3.739, 20.68], [1.349, 0.706, 21.206], [1.461, 6.932, 18.584], [1.039, 5.638, 23.333], [9.791, 8.226, 24.419], [1.041, 4.265, 24.805], [1.04, 1.822, 24.851], [1.006, 6.312, 21.126], [2.79, 8.227, 24.425], [2.79, 1.505, 23.033], [8.446, 8.104, 15.352], [3.598, 0.035, 15.987], [9.79, 2.972, 24.432], [6.29, 2.971, 24.431], [3.138, 8.461, 20.392], [9.256, 0.008, 19.699], [8.039, 4.264, 24.807], [9.151, 7.575, 18.185], [2.789, 4.229, 22.849], [1.606, 0.251, 15.448], [2.993, 1.484, 19.359], [4.539, 0.389, 23.318], [1.036, 7.077, 24.854], [6.29, 1.506, 23.036], [6.132, 1.692, 20.724], [2.608, 2.412, 21.076], [8.04, 1.822, 24.853], [2.832, 6.579, 20.271], [8.41, 5.643, 21.081], [9.43, 2.001, 19.648], [0.274, 9.052, 19.935], [1.039, 9.517, 24.791], [1.109, 4.982, 17.77], [8.04, 0.392, 23.319], [4.017, 6.968, 18.248], [3.608, 8.36, 15.659], [2.099, 10.023, 19.745], [2.79, 2.971, 24.428], [6.135, 2.954, 13.92], [8.402, 8.53, 20.515], [6.392, 9.289, 14.116], [2.821, 7.603, 17.166], [0.579, 0.412, 18.276], [0.68, 8.252, 16.179], [5.828, 9.488, 19.11], [5.125, 3.253, 16.397], [9.796, 1.22, 16.009], [10.353, 10.053, 13.652], [5.146, 5.749, 15.173], [8.011, 3.116, 17.22], [4.623, 3.103, 20.555], [2.506, 6.786, 13.616], [5.842, 4.333, 18.652], [0.871, 1.341, 16.774], [2.754, 9.449, 17.753], [2.195, 6.072, 16.318], [4.789, 4.097, 14.761], [3.063, 3.899, 14.7], [10.01, 5.022, 19.104], [9.639, 7.429, 16.48], [7.997, 0.038, 18.086], [4.63, 8.3, 10.539]]}, "structure_after_r2SCAN": {"cell_angstrom": [10.5, 10.5, 30.0], "elements": "O O Si O Si O O O O O Si Si O O O O O O O Si O O Si O O O O O Si O O O O Si O Si O Si O O Si O O O Si O O O Si O Si Si Si Si Si O O O O O O O O O Si Si Si Si O Si O Si Hf O O O Hf Hf O O O O O O Hf Hf O O O O O O O O O O O O O O O Hf Hf O O Hf Hf O O Hf Hf O O O Hf O O Hf Hf Hf O Hf O O O O O Hf O O Hf Hf O Hf O O O O Hf Hf O O Hf Hf O O Ba W O O O O O Ba O Ba O Ba O W O O W O O W O O", "tags": "000100110111100000111011001101010000010101100100101111111100111110000000112212212121222121111221222222112111122221221122112121122211211112121112111111111111111111111111", "positions_angstrom": [[3.497, 2.172, 6.24], [4.709, 10.22, 8.567], [0.591, 2.062, 8.602], [7.39, 2.52, 9.342], [2.102, 1.363, 6.25], [1.678, 7.81, 5.143], [0.812, 2.185, 10.198], [4.143, 0.652, 13.789], [9.574, 1.588, 8.259], [8.707, 0.232, 10.358], [6.038, 3.377, 9.156], [9.265, 4.132, 12.755], [5.37, 3.707, 10.56], [1.025, 2.388, 5.585], [9.637, 4.157, 6.333], [4.038, 8.484, 5.795], [7.383, 0.137, 8.21], [5.687, 0.768, 6.4], [4.572, 5.166, 12.591], [4.15, 4.535, 11.215], [9.535, 6.571, 10.524], [10.448, 8.305, 8.876], [4.839, 9.924, 10.216], [0.309, 3.729, 12.336], [1.365, 6.654, 7.523], [8.922, 6.267, 7.954], [7.911, 8.282, 9.415], [2.253, 7.755, 9.813], [2.509, 8.99, 5.901], [8.307, 8.462, 11.946], [2.26, 10.498, 5.375], [3.917, 0.391, 11.1], [4.19, 7.248, 8.171], [8.236, 1.189, 9.078], [9.948, 6.637, 5.608], [6.011, 10.142, 7.542], [7.526, 5.428, 5.914], [3.784, 7.248, 9.708], [5.747, 3.474, 6.315], [8.7, 3.503, 14.185], [4.978, 2.168, 6.855], [8.943, 5.722, 12.789], [1.94, 1.572, 12.456], [4.911, 2.234, 8.498], [9.001, 5.64, 6.462], [8.208, 3.216, 11.898], [5.216, 6.1, 6.275], [1.629, 1.094, 7.799], [1.452, 2.83, 11.556], [0.963, 3.523, 7.962], [7.54, 2.57, 13.305], [9.194, 7.317, 9.135], [6.499, 0.598, 17.783], [3.098, 0.364, 12.557], [7.84, 9.36, 10.63], [3.869, 5.767, 10.216], [7.7, 1.003, 13.467], [2.741, 3.732, 11.23], [6.573, 4.87, 8.368], [2.074, 9.091, 7.453], [6.063, 2.12, 18.333], [6.357, 9.997, 10.828], [0.145, 7.712, 12.817], [2.339, 9.497, 12.753], [9.409, 7.117, 12.061], [6.244, 4.941, 6.761], [4.938, 7.596, 6.803], [1.471, 7.997, 8.448], [6.199, 8.6, 7.075], [1.042, 6.544, 5.924], [1.518, 5.007, 5.64], [0.704, 3.779, 6.36], [9.928, 7.663, 19.83], [4.656, 1.192, 20.959], [6.352, 7.456, 22.693], [9.852, 4.933, 22.503], [6.253, 5.556, 20.116], [8.102, 6.34, 22.985], [8.098, 10.22, 24.439], [7.826, 1.028, 20.779], [6.352, 4.931, 22.501], [1.104, 4.059, 20.552], [2.852, 7.455, 22.694], [10.057, 6.135, 16.062], [4.602, 6.341, 22.985], [1.1, 1.093, 22.971], [8.105, 7.781, 24.505], [7.526, 3.886, 20.37], [9.851, 2.212, 22.685], [2.877, 4.905, 18.437], [3.132, 2.24, 16.566], [5.743, 10.872, 16.357], [4.451, 6.282, 20.882], [4.599, 10.221, 24.443], [4.602, 7.78, 24.508], [0.786, 3.664, 16.73], [6.349, 10.184, 22.489], [4.6, 4.967, 24.454], [9.852, 7.458, 22.683], [4.6, 2.525, 24.5], [9.852, 10.187, 22.487], [6.353, 8.93, 24.076], [4.373, 3.565, 17.993], [6.377, 7.507, 19.758], [2.852, 10.181, 22.489], [6.602, 9.216, 20.506], [9.639, 4.349, 20.39], [1.398, 1.35, 20.856], [1.504, 7.451, 18.309], [1.101, 6.341, 22.984], [9.852, 8.928, 24.07], [1.102, 4.967, 24.456], [1.101, 2.524, 24.502], [1.069, 6.887, 20.831], [2.852, 8.93, 24.076], [2.851, 2.208, 22.684], [8.593, 8.537, 15.044], [3.721, 0.51, 15.802], [9.852, 3.674, 24.083], [6.351, 3.674, 24.081], [3.252, 9.033, 20.106], [9.412, 0.615, 19.463], [8.1, 4.967, 24.457], [9.224, 8.114, 17.878], [2.85, 4.931, 22.5], [1.74, 0.7, 15.212], [3.088, 2.071, 19.019], [4.6, 1.092, 22.969], [1.097, 7.78, 24.505], [6.351, 2.208, 22.687], [6.23, 2.298, 20.417], [2.715, 3.05, 20.711], [8.101, 2.525, 24.504], [2.903, 7.169, 19.991], [8.491, 6.27, 20.749], [9.527, 2.618, 19.331], [0.419, 9.615, 19.647], [1.1, 10.22, 24.442], [1.204, 5.454, 17.519], [8.101, 1.094, 22.97], [4.072, 7.474, 18.008], [3.747, 8.786, 15.427], [2.237, 10.617, 19.491], [2.851, 3.674, 24.079], [6.094, 3.221, 13.619], [8.528, 9.14, 20.212], [6.349, 9.417, 14.051], [2.887, 8.099, 16.902], [0.692, 0.988, 18.014], [0.818, 8.71, 15.896], [5.932, 10.121, 18.915], [5.348, 3.685, 16.123], [9.921, 1.638, 15.734], [10.373, 10.305, 13.528], [5.342, 6.172, 14.85], [8.165, 3.652, 17.027], [4.739, 3.74, 20.191], [2.539, 7.022, 13.463], [5.94, 4.928, 18.293], [0.991, 1.846, 16.472], [2.848, 9.952, 17.497], [2.306, 6.527, 16.086], [4.919, 4.504, 14.523], [3.184, 4.351, 14.584], [10.082, 5.576, 18.796], [9.768, 7.889, 16.203], [8.132, 0.6, 17.851], [4.597, 8.337, 10.559]]}, "run_times": ["melt and quench of 2 cells with the learned potential PET-MAD, 64 runs (168 atoms): 2,217 to 6,016 s each on 4 vCPUs (AMD EPYC, Intel Xeon).", "r²SCAN relaxation, 128 runs (168 atoms): 144 to 1,282 s each on 16 vCPUs (AMD EPYC, Intel Xeon).", "HSE06 single point, 4 runs (168 atoms): 447 to 1,241 s each on 16 vCPUs (AMD EPYC, Intel Xeon)."]}